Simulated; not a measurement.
{"formula": "Ba3Bi2Se6", "space_group": "C2/m", "property": "band gap", "method": {"name": "HSE06, without phonons or spin–orbit coupling, but for the values that name the coupling", "program": "dft", "known_error": "In our tests on 56 compounds of Tl, Pb or Bi, HSE06 without spin–orbit coupling missed the measured gap by 0.5 eV on average, and was usually too wide."}, "notes": ["HSE06's band edges were sought on its k-mesh, at points where the ground state's bands lie at or near their edges, and where its own levels pointed to a narrower gap. So a place that symmetry doesn't fix is usually taken from those bands, and is only rough.", "The change that spin–orbit coupling makes to the gap is from HSE06 made self-consistent with it.", "In our tests on 16 gaps under 4 eV, HSE06 with the coupling was 0.2 eV narrower than measured on average, and it can be 1 eV narrower in an ionic crystal.", "Coordinates of k are in the reciprocal axes of the conventional cell.", "The remaining notes are on the crystal's structure and ground state.", "The ground state's band edges weren't searched for again with spin–orbit coupling, so its gap with that may be too wide. The ground state's two gaps alone don't show whether spin–orbit coupling has inverted the bands."], "structure": {"cell": {"a": 14.861, "b": 4.388, "c": 22.179, "beta": 92.66}, "sites": [["Ba", "4i", 0.0943, 0, 0.3674], ["Ba", "4i", 0.1573, 0, 0.7623], ["Ba", "4i", 0.3656, 0, 0.0455], ["Bi", "4i", 0.1001, 0, 0.1372], ["Bi", "4i", 0.3663, 0, 0.4498], ["Se", "2a", 0, 0, 0], ["Se", "2c", 0, 0, 0.5], ["Se", "4i", 0.1896, 0, 0.2462], ["Se", "4i", 0.256, 0, 0.5797], ["Se", "4i", 0.275, 0, 0.9042], ["Se", "4i", 0.4383, 0, 0.34], ["Se", "4i", 0.4789, 0, 0.1719]], "relaxed_in": "r²SCAN+rVV10", "starting_structure": "a calculated one from the Open Quantum Materials Database"}, "values": {"band_gap_eV": 1.24, "gap_type": "indirect", "valence_top_at": "near k = (0, 0.2, 0)", "conduction_bottom_at": "zone-boundary point k = (1, 0, 0)", "least_direct_gap_eV": 1.27, "least_direct_gap_at": "zone-boundary point k = (1, 0, −0.5)", "band_gap_with_spin_orbit_eV": 0.87, "least_direct_gap_with_spin_orbit_eV": 0.91}, "ground_state": {"method": "r²SCAN+rVV10", "program": "dft", "energy_above_hull_meV_per_atom": 50, "band_gap_eV": 0.93, "band_gap_with_spin_orbit_eV": 0.62, "magnetic_order": "none"}, "run_times": {"this_property": ["HSE06 single point with band energies, 2 runs (22 atoms): 40 s (15 k-points, bands at 8 k-points) and 75 s (20 k-points, bands at 6 k-points) on 32 vCPUs (AMD EPYC).", "HSE06+SOC single point with band energies (22 atoms, 15 k-points, bands at 3 k-points): 4.8 min on 32 vCPUs (AMD EPYC).", "Together these used 3.6 vCPU-hours."]}}